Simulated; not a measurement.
{"formula": "CaMg2Ga", "space_group": "Cmcm", "property": "electric field gradients and quadrupole couplings", "method": {"name": "r²SCAN", "program": "dft", "known_error": "In our tests on 74 crystals, 83 quadrupole couplings of various elements lay typically 10% from the measured ones, and within 25% four times in five, though small ones can be far off."}, "notes": ["The gradients are for atoms at rest. Vzz is the tensor's principal value of largest size. A coupling is the size of eQVzz/h, for the isotope's tabulated quadrupole moment Q (Stone, IAEA, INDC(NDS)-0833, 2021)."], "caution": "Some of these results are doubtful; see the notes after them.", "structure": {"cell": {"a": 4.463, "b": 10.953, "c": 7.904}, "sites": [["Ca", "4c", 0, 0.0653, 0.25], ["Mg", "8f", 0, 0.3536, 0.0569], ["Ga", "4c", 0, 0.7779, 0.25]], "relaxed_in": "r²SCAN", "starting_structure": "a calculated one from the Alexandria database"}, "values": {"sites": {"Ca": {"Vzz_1e21_V_per_m2": 2.17, "asymmetry": 0.82, "isotope": "43Ca", "quadrupole_coupling_size_MHz": 2.15, "highest_NQR_line_MHz": 0.427}, "Mg": {"Vzz_1e21_V_per_m2": 0.41, "asymmetry": 0.8, "isotope": "25Mg", "quadrupole_coupling_size_MHz": 1.95, "highest_NQR_line_MHz": 0.534}, "Ga": {"Vzz_1e21_V_per_m2": -2.54, "asymmetry": 0.73, "Vzz_axis": "along a", "isotope": "69Ga", "quadrupole_coupling_size_MHz": 10.5, "highest_NQR_line_MHz": 5.7}}}, "ground_state": {"method": "r²SCAN", "program": "dft", "energy_above_hull_meV_per_atom": 0, "magnetic_order": "none"}, "notes_on_the_results": {"notes": ["By Löwdin's projections, Ga's p orbital along the axis of Vzz holds 1.24 electrons, and the two across it 1.20 each on average. These counts move charge from anions to cations, so they compare only between sites with like neighbours, and to about 0.03 electron. In our tests an imbalance of under 0.2 electron followed the gradient poorly.", "At Ca and Mg, a coarser mesh of k-points may change the gradient by up to a quarter, or by 0.04 × 10²¹ V/m² where it is small.", "Where the asymmetry is near 1, Vzz's sign and axis say little."]}, "run_times": {"this_property": ["r²SCAN single point with electric field gradients, 2 runs (8 atoms): 10 s (960 k-points) and 14 s (2,160 k-points) on 16 vCPUs (AMD EPYC).", "r²SCAN single point (8 atoms, 540 k-points): 21 s on 4 vCPUs (AMD EPYC).", "Together these used 7.8 vCPU-minutes."]}}